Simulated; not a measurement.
{"formula": "K2Pt(NO2)4Br2", "space_group": "P2_1/c", "property": "phonon spectrum", "method": {"name": "harmonic phonons by finite displacements in r²SCAN", "program": "The DFT code for the forces and phonopy 4.13 for the interpolation, with our own scripts for the force constants and sums", "known_error": "In our tests of r²SCAN on insulators without moments, the highest optical frequency at Γ, without any longitudinal shift, was typically 1.3% from the measured one (91 crystals) and the entropy at 298 K 1.2% (62), with nine in ten within about 6 and 4%, but one soft polar mode was 30% too low."}, "notes": ["The force constants are from frozen waves at 8 distinct wavevectors, on a superlattice that is at least 14 Å across.", "The LO–TO splitting is from Born charges and ε∞ found by perturbation theory with r²SCAN.", "The optical frequencies at Γ are without the shift of the longitudinal modes.", "The sums over the modes are given whether or not the crystal survives to each temperature, and leave out anharmonicity and thermal expansion.", "An instability between the calculated wavevectors could be missed, as could a weak one to a uniform strain.", "The Debye temperature is that of a Debye spectrum with the same mean frequency, and can lie far from the usual one, which rests on the sound waves.", "The dispersion's lines are in the reciprocal axes of the conventional cell, and run from Γ up to the wave that doubles the primitive cell. A point with * is interpolated, which is least sure for the lowest branches, and can make a real mode imaginary. At ζ = 0 the longitudinal modes have their shift for that direction. Only the lowest and the highest modes are listed, and … stands for the rest.", "Wavevectors q are in the reciprocal axes of the conventional cell.", "The values leave out spin–orbit coupling.", "The remaining notes are on the crystal's structure and ground state.", "In our tests on compounds of Rh, Ir, Pd, Pt or Au with oxygen or a halogen, the gap in r²SCAN was typically 30 to 50% narrower than HSE06's, which may itself be too wide."], "structure": {"cell": {"a": 7.34, "b": 9.383, "c": 9.502, "beta": 118.53}, "sites": [["K", "4e", 0.322, 0.0365, 0.654], ["Pt", "2a", 0, 0, 0], ["N", "4e", 0.1161, 0.0332, 0.2466], ["N", "4e", 0.1517, 0.6965, 0.5339], ["Br", "4e", 0.2996, 0.1275, 0.0055], ["O", "4e", 0.0045, 0.5737, 0.2071], ["O", "4e", 0.055, 0.7051, 0.9451], ["O", "4e", 0.3, 0.0131, 0.3392], ["O", "4e", 0.331, 0.7102, 0.64]], "relaxed_in": "r²SCAN", "starting_structure": "a calculated one from the Materials Cloud three-dimensional crystals database, as copied in the data set Massive Atomic Diversity"}, "values": {"has_imaginary_modes": false, "highest_frequency_cm-1": 1545, "optical_frequencies_at_gamma_cm-1": [35, 47, 53, 54, 56, 56, 62, 70, 72, 73, 76, 86, 91, 92, 93, 97, 99, 99, 102, 106, 106, 107, 108, 110, 110, 111, 116, 119, 122, 128, 129, 131, 131, 144, 145, 146, 147, 153, 155, 157, 161, 167, 168, 172, 173, 180, 181, 197, 197, 232, 234, 255, 257, 263, 265, 266, 268, 278, 282, 286, 291, 303, 304, 361, 362, 386, 386, 521, 522, 540, 541, 625, 625, 636, 636, 826, 836, 849, 850, 850, 850, 855, 856, 1334, 1347, 1351, 1353, 1356, 1356, 1397, 1397, 1470, 1489, 1500, 1500, 1509, 1515, 1516, 1524], "highest_longitudinal_frequency_at_gamma_cm-1": 1545, "frequencies_at_zone_boundary_cm-1": {"q = (0, 1/2, 0)": [23, 23, 30, 30, 46, 46, 58, 58, 61, 61, 69, 69, 74, 74, 91, 91, 93, 93, 97, 97, 100, 100, 105, 105, 108, 108, 111, 111, 114, 114, 123, 123, 129, 129, 130, 130, 146, 146, 148, 148, 154, 154, 161, 161, 169, 169, 172, 172, 181, 181, 197, 197, 235, 235, 256, 256, 265, 265, 271, 271, 280, 280, 289, 289, 303, 303, 362, 362, 386, 386, 522, 522, 541, 541, 626, 626, 637, 637, 830, 830, 850, 850, 853, 853, 856, 856, 1338, 1338, 1354, 1354, 1367, 1367, 1397, 1397, 1477, 1477, 1506, 1506, 1512, 1512, 1520, 1520], "q = (1/2, 0, 0)": [31, 36, 43, 48, 51, 53, 53, 55, 57, 59, 60, 65, 75, 77, 89, 90, 92, 98, 98, 100, 101, 102, 105, 108, 108, 112, 114, 114, 115, 118, 121, 124, 129, 131, 133, 140, 143, 145, 145, 146, 152, 154, 154, 155, 164, 169, 171, 173, 177, 178, 196, 196, 236, 237, 254, 256, 264, 265, 270, 271, 278, 282, 285, 291, 301, 303, 362, 362, 387, 388, 521, 522, 540, 541, 625, 626, 636, 636, 827, 834, 849, 850, 852, 852, 854, 856, 1335, 1344, 1350, 1353, 1358, 1361, 1396, 1397, 1473, 1482, 1502, 1504, 1514, 1520, 1530, 1542], "q = (0, 0, 1/2)": [34, 34, 34, 34, 50, 50, 55, 55, 61, 61, 66, 66, 74, 74, 86, 86, 93, 93, 97, 97, 100, 100, 105, 105, 110, 110, 114, 114, 117, 117, 124, 124, 129, 129, 131, 131, 145, 145, 147, 147, 153, 153, 161, 161, 169, 169, 173, 173, 178, 178, 197, 197, 234, 234, 255, 255, 265, 265, 272, 272, 280, 280, 288, 288, 302, 302, 362, 362, 387, 387, 521, 521, 541, 541, 626, 626, 636, 636, 830, 830, 850, 850, 854, 854, 855, 855, 1337, 1337, 1353, 1353, 1370, 1370, 1397, 1397, 1475, 1475, 1509, 1509, 1513, 1513, 1524, 1524], "q = (1/2, 0, 1/2)": [34, 34, 38, 38, 52, 52, 56, 56, 61, 61, 69, 69, 75, 75, 84, 84, 94, 94, 98, 98, 101, 101, 104, 104, 106, 106, 117, 117, 121, 121, 125, 125, 131, 131, 133, 133, 143, 143, 147, 147, 150, 150, 156, 156, 168, 168, 175, 175, 177, 177, 196, 196, 237, 237, 256, 256, 266, 266, 268, 268, 281, 281, 289, 289, 303, 303, 362, 362, 386, 386, 522, 522, 541, 541, 626, 626, 637, 637, 830, 830, 850, 850, 851, 851, 855, 855, 1338, 1338, 1353, 1353, 1359, 1359, 1397, 1397, 1479, 1479, 1503, 1503, 1521, 1521, 1526, 1526], "q = (0, 1/2, 1/2)": [35, 35, 37, 37, 46, 46, 56, 56, 58, 58, 72, 72, 72, 72, 87, 87, 92, 92, 98, 98, 99, 99, 103, 103, 110, 110, 116, 116, 119, 119, 122, 122, 131, 131, 131, 131, 144, 144, 147, 147, 154, 154, 161, 161, 169, 169, 172, 172, 179, 179, 197, 197, 234, 234, 255, 255, 262, 262, 276, 276, 280, 280, 289, 289, 302, 302, 362, 362, 387, 387, 521, 521, 541, 541, 625, 625, 636, 636, 829, 829, 848, 848, 855, 855, 855, 855, 1338, 1338, 1347, 1347, 1373, 1373, 1397, 1397, 1477, 1477, 1504, 1504, 1515, 1515, 1524, 1524], "q = (1/2, 1/2, 1/2)": [38, 38, 42, 42, 54, 54, 56, 56, 60, 60, 69, 69, 74, 74, 88, 88, 92, 92, 94, 94, 99, 99, 105, 105, 106, 106, 118, 118, 124, 124, 126, 126, 129, 129, 134, 134, 144, 144, 146, 146, 153, 153, 154, 154, 168, 168, 174, 174, 177, 177, 196, 196, 237, 237, 256, 256, 261, 261, 272, 272, 280, 280, 289, 289, 303, 303, 362, 362, 386, 386, 522, 522, 541, 541, 625, 625, 636, 636, 830, 830, 848, 848, 853, 853, 856, 856, 1339, 1339, 1347, 1347, 1364, 1364, 1397, 1397, 1478, 1478, 1504, 1504, 1522, 1522, 1524, 1524], "q = (1/2, 1/2, 0)": [42, 42, 46, 46, 52, 52, 58, 58, 60, 60, 61, 61, 77, 77, 84, 84, 96, 96, 99, 99, 102, 102, 103, 103, 110, 110, 116, 116, 119, 119, 125, 125, 125, 125, 137, 137, 142, 142, 146, 146, 151, 151, 154, 154, 168, 168, 172, 172, 178, 178, 196, 196, 237, 237, 255, 255, 266, 266, 270, 270, 280, 280, 288, 288, 302, 302, 362, 362, 388, 388, 522, 522, 541, 541, 626, 626, 636, 636, 830, 830, 850, 850, 851, 851, 856, 856, 1338, 1338, 1355, 1355, 1359, 1359, 1397, 1397, 1475, 1475, 1507, 1507, 1517, 1517, 1533, 1533]}, "dispersion_cm-1": {"(ζ, 0, 0)": {"ζ = 0": [0, 0, 0, 35, 47, 53, 54, 56, 56, 62, 70, 73, 73, 76, 86, 91, 92, "…", 1504, 1515, 1516, 1524, 1545], "ζ = 1/4*": [19, 24, 39, 42, 47, 47, 54, 58, 58, 62, 64, 67, 76, 76, 86, 88, "…", 1503, 1516, 1517, 1527, 1543], "ζ = 1/2": [31, 36, 43, 48, 51, 53, 53, 55, 57, 59, 60, 65, 75, 77, 89, "…", 1504, 1514, 1520, 1530, 1542]}, "(0, ζ, 0)": {"ζ = 0": [0, 0, 0, 35, 47, 53, 54, 56, 56, 62, 70, 73, 73, 76, 87, 91, 92, "…", 1505, 1509, 1515, 1517, 1524], "ζ = 1/4*": [13, 16, 25, 31, 42, 54, 56, 57, 58, 63, 69, 71, 73, 75, 88, "…", 1505, 1509, 1516, 1516, 1523], "ζ = 1/2": [23, 23, 30, 30, 46, 46, 58, 58, 61, 61, 69, 69, 74, 74, 91, 91, 93, 93, 97, 97, 100, 100, 105, 105, 108, 108, 111, 111, 114, 114, "…", 1397, 1397, 1477, 1477, 1506, 1506, 1512, 1512, 1520, 1520]}, "(0, 0, ζ)": {"ζ = 0": [0, 0, 0, 35, 47, 53, 54, 56, 56, 62, 70, 73, 73, 76, 86, 92, 92, "…", 1508, 1515, 1516, 1519, 1524], "ζ = 1/4*": [18, 19, 31, 38, 47, 50, 52, 57, 59, 63, 68, 68, 73, 76, 85, "…", 1508, 1513, 1517, 1520, 1525], "ζ = 1/2": [34, 34, 34, 34, 50, 50, 55, 55, 61, 61, 66, 66, 74, 74, 86, 86, 93, 93, 97, 97, 100, 100, 105, 105, 110, 110, 113, 113, 117, 117, "…", 1397, 1397, 1475, 1475, 1509, 1509, 1513, 1513, 1524, 1524]}}, "density_of_states": {"bin_width_cm-1": 100, "percent_of_modes": [20, 31, 12, 6, 0, 4, 4, 0, 8, 0, 0, 0, 0, 8, 2, 6]}, "mean_frequency_cm-1": 446, "mean_frequency_by_element_cm-1": {"K": 108, "Pt": 161, "N": 830, "Br": 118, "O": 456}, "debye_temperature_of_the_mean_frequency_K": 855, "widest_gap_cm-1": 478, "branch_groups": [{"branches": 14, "range_cm-1": [0, 77], "kinetic_energy_percent": {"Br": 34, "O": 34, "Pt": 16}}, {"branches": 36, "range_cm-1": [84, 185], "kinetic_energy_percent": {"O": 48, "K": 30, "Br": 12}}, {"branches": 2, "range_cm-1": [196, 197], "kinetic_energy_percent": {"Br": 96}}, {"branches": 2, "range_cm-1": [232, 240], "kinetic_energy_percent": {"Br": 46, "Pt": 37, "O": 14}}, {"branches": 10, "range_cm-1": [254, 291], "kinetic_energy_percent": {"O": 70, "N": 21}}, {"branches": 2, "range_cm-1": [301, 304], "kinetic_energy_percent": {"O": 84, "N": 16}}, {"branches": 2, "range_cm-1": [361, 363], "kinetic_energy_percent": {"O": 72, "N": 19}}, {"branches": 2, "range_cm-1": [386, 388], "kinetic_energy_percent": {"O": 63, "Pt": 20, "N": 17}}, {"branches": 2, "range_cm-1": [521, 522], "kinetic_energy_percent": {"N": 79, "O": 21}}, {"branches": 2, "range_cm-1": [540, 541], "kinetic_energy_percent": {"N": 81, "O": 19}}, {"branches": 2, "range_cm-1": [625, 626], "kinetic_energy_percent": {"N": 85, "O": 15}}, {"branches": 2, "range_cm-1": [636, 638], "kinetic_energy_percent": {"N": 83, "O": 14}}, {"branches": 2, "range_cm-1": [826, 836], "kinetic_energy_percent": {"O": 69, "N": 31}}, {"branches": 6, "range_cm-1": [848, 856], "kinetic_energy_percent": {"O": 72, "N": 28}}, {"branches": 6, "range_cm-1": [1334, 1378], "kinetic_energy_percent": {"O": 54, "N": 46}}, {"branches": 2, "range_cm-1": [1396, 1398], "kinetic_energy_percent": {"O": 52, "N": 48}}, {"branches": 2, "range_cm-1": [1470, 1489], "kinetic_energy_percent": {"N": 64, "O": 36}}, {"branches": 6, "range_cm-1": [1500, 1545], "kinetic_energy_percent": {"N": 65, "O": 34}}], "zero_point_energy_meV_per_atom": 82.9, "vibrational_free_energy_meV_per_atom": {"50 K": 82, "100 K": 79, "200 K": 63, "298 K": 40, "600 K": -65, "1000 K": -255}, "vibrational_entropy_J_per_K_mol_atoms": {"50 K": 3.7, "100 K": 9.8, "200 K": 19.3, "298 K": 26.0, "600 K": 39.8, "1000 K": 51.3}, "isochoric_heat_capacity_J_per_K_mol_atoms": {"50 K": 6.2, "100 K": 11.4, "200 K": 15.8, "298 K": 17.9, "600 K": 21.5, "1000 K": 23.4}, "isochoric_specific_heat_at_298_K_J_per_g_K": 0.493, "mean_on_site_force_constant_N_per_m": {"K": 29, "Pt": 484, "N": 788, "Br": 85, "O": 398}, "rms_displacement_along_one_axis_at_298_K_Å": {"K": 0.155, "Pt": 0.109, "N": 0.133, "Br": 0.141, "O": 0.172}, "rms_displacement_along_one_axis_at_0_K_Å": {"K": 0.066, "Pt": 0.034, "N": 0.059, "Br": 0.051, "O": 0.077}, "rms_displacement_by_axis_at_298_K_Å": {"K": {"a": 0.144, "b": 0.166, "c": 0.155}, "Pt": {"a": 0.108, "b": 0.112, "c": 0.109}, "N": {"a": 0.135, "b": 0.135, "c": 0.132}, "Br": {"a": 0.124, "b": 0.147, "c": 0.148}, "O": {"a": 0.172, "b": 0.182, "c": 0.181}}}, "ground_state": {"method": "r²SCAN", "program": "dft", "energy_above_hull_meV_per_atom": 21, "magnetic_order": "none"}, "notes_on_the_results": {"notes": ["The zone's boundary is listed only where a wave doubles the cell. The softest mode there has 31% of its kinetic energy on Pt, 27% on Br, 21% on O and 12% on K, and moves the atoms mostly along a. O moves furthest."]}, "run_times": {"this_property": ["r²SCAN single point, 240 runs: from 21 s (34 atoms, 48 k-points) to 2.0 min (68 atoms, 24 k-points) on 16 vCPUs (Intel Xeon), summing to 3.7 h.", "r²SCAN DFPT permittivity and Born charges with their ground state (34 atoms, 24 k-points, further k-points of its own for the field's response): 81 s on 16 vCPUs (Intel Xeon).", "phonopy, phonon spectrum and thermal properties from given force constants (34 atoms): 10 s on 4 vCPUs (AMD EPYC).", "phonopy, phonon density of states from given force constants (34 atoms): 4 s on 4 vCPUs (AMD EPYC).", "phonopy, phonon dispersion from given force constants (34 atoms): 2 s on 4 vCPUs (AMD EPYC).", "Together these used 59 vCPU-hours."]}}